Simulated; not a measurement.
{"formula": "AgGa4Al", "space_group": "C2/c", "property": "relaxed structure and formation energy", "method": {"name": "r²SCAN", "program": "dft", "known_error": "On alloys and other crystals with few anions or none in our tests, it missed measured formation enthalpies by 0.05 eV per atom and volumes by 1.5% on average. Its competing phases and elements may have used any of our builds. Put on one zero, their energies agreed within 0.13 meV per atom in nine of ten, but about one magnetic run in fifty ended in another state."}, "notes": ["A learned potential took the relaxation's first steps, and DFT finished it. No distortion of lower symmetry was looked for, except any that an order of spins or orbitals brings, so the crystal may be unstable against one.", "The hull is built from a list of measured and predicted phases of these elements, in the same method. Most of those were relaxed by a learned potential and then loosely by DFT, which in a few left the potential's cell as it was.", "In our tests the cohesive energies of 22 transition metals missed by 0.4 eV per atom on average, and a compound carries its elements' errors in proportion.", "The states at the Fermi level are averaged over about 0.1 eV.", "A label such as Ga1 counts that element's sites, in the structure's order.", "The formation energy is relative to fcc Ag, α-Ga and fcc Al.", "Our list of phases has no other structure of this formula, so none was compared."], "structure": {"cell": {"a": 8.581, "b": 9.987, "c": 5.729, "beta": 119.43}, "sites": [["Ag", "4e", 0, 0.0384, 0.25], ["Ga", "8f", 0.1696, 0.4613, 0.7474], ["Ga", "8f", 0.1686, 0.1941, 0.7468], ["Al", "4e", 0, 0.311, 0.25]], "relaxed_in": "r²SCAN", "before_relaxation": {"source": "a calculated one from the Alexandria database", "space_group": "C2/c", "cell": {"a": 8.52, "b": 10.469, "c": 5.766, "beta": 120.69}, "sites": [["Ag", "4e", 0, 0.0432, 0.25], ["Ga", "8f", 0.167, 0.4557, 0.7503], ["Ga", "8f", 0.1675, 0.1903, 0.7476], ["Al", "4e", 0, 0.3095, 0.25]]}}, "values": {"formation_energy_eV_per_atom": 0.109, "energy_above_hull_meV_per_atom": 123, "cohesive_energy_eV_per_atom": 2.86, "band_gap_eV": 0.0, "states_at_fermi_level_per_eV_per_atom": 0.36, "unenhanced_sommerfeld_coefficient_mJ_per_K2_per_mol_of_atoms": 0.86, "density_g_per_cm3": 6.43, "volume_Å3_per_atom": 17.82, "magnetic_order": "none", "dimensions_of_bonding": 3, "is_polar": false, "nearest_neighbours_Å": {"Ga–Ga": 2.67, "Ga–Al": 2.7, "Ag–Al": 2.72}, "neighbours": {"Ag": "1 Al at 2.72 Å, 8 Ga at 2.74 to 2.98 Å and 2 Ag at 2.97 Å", "Ga1": "7 Ga at 2.67 to 3.00 Å, 2 Al at 2.70 and 2.90 Å and 2 Ag at 2.83 and 2.98 Å", "Ga2": "5 Ga at 2.67 to 2.96 Å, 2 Al at 2.74 and 2.84 Å and 2 Ag at 2.74 and 2.93 Å", "Al": "8 Ga at 2.70 to 2.90 Å and 1 Ag at 2.72 Å"}, "lowest_mixture_of_other_formulas": [{"formula": "Ga", "share_of_atoms": 0.667}, {"formula": "AgAl", "space_group": "Pmmn", "share_of_atoms": 0.333, "formation_energy_eV_per_atom": -0.043, "structure_is_from": "Alexandria"}], "energy_above_that_mixture_meV_per_atom": 123}, "notes_on_the_results": {"notes": ["No moments survive from a start with parallel spins."]}, "run_times": {"relaxation_and_ground_state": ["The learned potential PET-MAD, first guess at the structure, which DFT may not use (12 atoms): 10 s on 4 vCPUs (AMD EPYC).", "r²SCAN single point, 2 runs (12 atoms): 16 s (150 k-points, light settings) and 18 s (45 k-points, spin-polarised) on 4 vCPUs (Intel Xeon).", "r²SCAN single point, 2 runs (12 atoms): 9 s (150 k-points, spin-polarised, light settings) and 10 s (441 k-points) on 16 vCPUs (AMD EPYC).", "r²SCAN relaxation, 2 runs (12 atoms): 17 s (175 k-points, 10 steps) and 70 s (441 k-points, 9 steps) on 16 vCPUs.", "r²SCAN single point with band energies (12 atoms, 245 k-points, bands at 303 k-points): 22 s on 16 vCPUs (AMD EPYC).", "Together these used 37 vCPU-minutes."]}}